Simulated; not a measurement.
{"formula": "Ba6P2NF3", "space_group": "C2/m", "property": "Bader charges", "method": {"name": "r²SCAN+rVV10, with Bader's analysis of the density", "program": "our DFT code", "known_error": "In our tests on over 100 crystals, our DFT code's and VASP's mean charges of an element differed by 0.01 e in the median, and by about 0.3 e at most, in perchlorates, where our DFT code's match a calculation with all the electrons."}, "notes": ["A Bader charge is not an oxidation state: in a salt it's usually smaller, and in an alloy it also counts how the atoms share the space.", "Our own script averages the atoms' charges, and gives any maximum of the density on a bond between two like atoms of a non-metal or metalloid to those atoms.", "The remaining notes are on the crystal's structure and ground state.", "The gap in r²SCAN+rVV10 is typically 20 to 30% too narrow, by our tests."], "structure": {"cell": {"a": 7.515, "b": 13.47, "c": 6.945, "beta": 108.73}, "sites": [["Ba", "4i", 0.2416, 0, 0.7617], ["Ba", "8j", 0.2191, 0.1458, 0.2475], ["P", "4g", 0, 0.3269, 0], ["N", "2a", 0, 0, 0], ["F", "2d", 0, 0.5, 0.5], ["F", "4h", 0, 0.1253, 0.5]], "relaxed_in": "r²SCAN+rVV10", "starting_structure": "a calculated one from the Alexandria database"}, "values": {"mean_charges_e": {"Ba": 1.38, "P": -1.88, "N": -1.84, "F": -0.9}, "mean_basin_volumes_Å3": {"Ba": 28.9, "P": 41.7, "N": 21.4, "F": 18.1}}, "ground_state": {"method": "r²SCAN+rVV10", "program": "our DFT code", "energy_above_hull_meV_per_atom": 88, "magnetic_order": "none"}, "run_times": {"this_property": ["Our DFT code, r²SCAN+rVV10 single point with Bader charges (12 atoms, 120 k-points): 11 s on 16 vCPUs (AMD EPYC)."]}}